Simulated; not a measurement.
{"material": "Mo₂B on 4H-SiC(000-1)", "family": "contacts to silicon carbide", "design": {"semiconductor": "4H-SiC", "face": "(000-1)", "contact": "Mo2B"}, "name": "Mo₂B on 4H-SiC(000-1)", "semiconductor": "4H-SiC", "semiconductor_face": "(000-1)", "contact": "Mo2B", "contact_structure": "relaxed from COD 1511240", "contact_space_group": "I4/mcm", "spin": "none, so any magnetic order is left out", "terminating_element": null, "segregated_element": null, "method": "Periodic cells of alternating semiconductor and contact, each with two interfaces and its own orientation of the contact, which takes the strain. The learned potential PET-MAD chose each cell's endings and arrangement. Our DFT code then relaxed all but the semiconductor's middle in r²SCAN (PAW, 480 eV). A barrier joins r²SCAN's Fermi level to the bulk's HSE06 band edges through the electrostatic potential in that middle, with spin–orbit coupling in the valence edge. It is the named face's, and the interface energy is the mean of that face's and the opposite one's. The interface energy is against the bulk semiconductor and the strained contact, whose strain energy is the learned potential's, at the chemical potentials given, which are in the middle of any range that is left free, and against the pure element for any added atoms. That with no reservoir has each cell at the potentials that favour it least, of those that the two crystals allow. A relaxation has settled once its forces are under 0.12 eV/Å and the next step promises under 0.03 eV, or once they are under 0.35 eV/Å and two steps have gained under 0.03 eV.", "check_against_measurements": {"summary": "This method failed its comparison with measurements on such contacts. Against 8 published barriers of cleanly laid or reacted contacts on bare 6H-SiC, it was 0.39 eV off (root mean square), and 0.18 eV too high on average. Seven more, on oxygen-covered 3C-SiC, were 0.71 eV too low. Over all 15, the difference between two contacts was 0.51 eV off, which is worse than the 0.41 eV of predicting none, and had the right sign in only 12 of 23 pairs that differ by 0.2 eV or more. Most compounds, and interface energies, are unchecked. The calculated gaps are 0.11 to 0.14 eV under the measured ones in Hara's thesis (Kyoto University). So these values are this method's, and aren't known to be a real contact's.", "properties": {}}, "notes": ["on this polar face the barrier is rough, as the potential's slope in the semiconductor's middle is followed in a straight line to the face", "every interface is clean and at 0 K; the search lets the outer 3 to 4 Å of each crystal mix, which for a reactive metal can take up most or all of the contact, as that may be only 11 Å thick", "the search is short and can miss the lowest arrangement, and the barriers have no image lowering or band bending", "the k-mesh is shifted to leave out the zone's centre, so states at a band's very edge aren't sampled; a negative barrier means that the Fermi level lies in the band, and its size is rough", "VASP supplied the band edges' small steps from the k-mesh to the true extrema, and the spin–orbit shift", "the search could add or remove outer atoms, so the element that meets the contact needn't be the one that usually ends this face"], "electron_barrier_eV": 1.45, "hole_barrier_eV": 1.69, "hse06_band_gap_eV": 3.14, "interface_energy_J_per_m2": 2.4, "interface_energy_with_no_reservoir_J_per_m2": 2.9, "values_are": "means over the cells", "cells_without_a_result": 0, "barrier_standard_error_eV": 0.14, "barrier_standard_error_is": "from the 0.27 eV by which such a contact's cells usually scatter", "chemical_potentials_against_the_elements_eV": {"Si": -0.36, "C": -0.36, "Mo": -0.25, "B": -0.49}, "cells": [{"contact_face": "(112)", "contact_strains_percent": [2.0, 0.7], "area_angstrom2": 73.7, "formula": "C72B25Mo47Si81", "electron_barrier_eV": 1.33, "hole_barrier_eV": 1.8, "interface_energy_J_per_m2": 2.52, "rough_electron_barrier_at_the_opposite_face_eV": 1.02, "k_mesh": [4, 4, 1], "largest_force_eV_per_angstrom": 0.239, "relaxation_settled": true, "thickest_mixed_layer_angstrom": 0.0, "contact_atoms": 72, "contact_atoms_over_3.6_angstrom_from_the_semiconductors": 44, "structure_from_the_learned_potential": {"lattice_angstrom": [[9.227, 0.0, 0.0], [4.614, 7.991, 0.0], [-0.612, -2.313, 34.102]], "species": ["Mo", "Mo", "Mo", "B", "Mo", "B", "B", "B", "Mo", "Mo", "Mo", "Mo", "B", "B", "B", "B", "B", "Mo", "Mo", "Mo", "Mo", "Mo", "Si", "Si", "Si", "Si", "Si", "Si", "Si", "Si", "Si", "C", "C", "C", "C", "C", "C", "C", "C", "C", "Si", "Si", "Si", "Si", "Si", "Si", "Si", "Si", "Si", "C", "C", "C", "C", "C", "C", "C", "C", "C", "Si", "Si", "Si", "Si", "Si", "Si", "Si", "Si", "Si", "C", "C", "C", "C", "C", "C", "C", "C", "C", "Si", "Si", "Si", "Si", "Si", "Si", "Si", "Si", "Si", "C", "C", "C", "C", "C", "C", "C", "C", "C", "Si", "Si", "Si", "Si", "Si", "Si", "Si", "Si", "Si", "C", "C", "C", "C", "C", "C", "C", "C", "C", "Si", "Si", "Si", "Si", "Si", "Si", "Si", "Si", "Si", "C", "C", "C", "C", "C", "C", "C", "C", "C", "Si", "Si", "Si", "Si", "Si", "Si", "Si", "Si", "Si", "C", "C", "C", "C", "C", "C", "C", "C", "C", "Si", "Si", "Si", "Si", "Si", "Si", "Si", "Si", "Si", "C", "C", "C", "C", "C", "C", "C", "C", "C", "Si", "Si", "Si", "Si", "Si", "Si", "Si", "Si", "Si", "Mo", "Mo", "Mo", "Mo", "Mo", "Mo", "B", "B", "B", "B", "Mo", "Mo", "Mo", "Mo", "B", "B", "B", "B", "Mo", "Mo", "Mo", "Mo", "Mo", "Mo", "Mo", "Mo", "B", "B", "B", "B", "Mo", "Mo", "Mo", "Mo", "Mo", "Mo", "Mo", "Mo", "B", "B", "B", "B", "Mo", "Mo", "Mo", "Mo", "Mo", "Mo", "Mo", "Mo"], "cartesian_positions_angstrom": [[8.166, 2.672, -14.566], [3.462, 5.285, -14.436], [5.812, 6.654, -14.413], [7.514, 4.994, -14.269], [5.808, 1.289, -14.374], [0.613, 1.033, -14.302], [10.947, 6.971, -14.238], [4.055, 2.983, -14.241], [8.655, 6.912, -13.603], [1.821, 2.966, -13.389], [8.054, 0.065, -13.081], [5.893, 3.836, -13.047], [9.213, 1.897, -12.734], [3.676, 3.897, -12.6], [10.44, 7.853, -12.585], [6.944, 5.828, -12.568], [7.51, 2.243, -12.46], [8.705, 4.179, -12.406], [11.038, 5.687, -12.345], [4.182, 1.549, -12.35], [1.67, 0.38, -12.34], [4.659, 5.963, -12.011], [1.59, 2.692, -10.577], [6.166, 0.01, -10.516], [7.622, 2.638, -10.435], [13.798, 7.972, -10.393], [7.718, 7.967, -10.364], [9.226, 5.377, -10.332], [4.616, 2.797, -10.329], [6.286, 5.321, -10.331], [3.096, 5.258, -10.222], [9.22, 3.531, -9.896], [4.636, 0.923, -9.854], [1.524, 0.895, -9.859], [10.781, 6.244, -9.793], [7.664, 0.878, -9.792], [4.648, 6.205, -9.706], [6.18, 3.57, -9.701], [3.043, 3.52, -9.663], [7.739, 6.251, -9.662], [9.22, 3.551, -7.931], [1.532, 0.888, -7.921], [7.678, 0.884, -7.889], [4.619, 0.908, -7.906], [10.772, 6.229, -7.87], [4.63, 6.206, -7.841], [6.158, 3.558, -7.83], [3.058, 3.535, -7.818], [7.704, 6.231, -7.809], [9.224, 1.778, -7.298], [10.743, 4.446, -7.266], [3.067, 1.754, -7.26], [12.308, 7.103, -7.256], [9.246, 7.129, -7.256], [6.149, 1.774, -7.256], [7.703, 4.441, -7.246], [6.152, 7.118, -7.244], [4.608, 4.433, -7.226], [6.15, 1.775, -5.352], [7.698, 4.438, -5.347], [9.236, 7.115, -5.348], [9.227, 1.779, -5.371], [10.755, 4.443, -5.356], [12.305, 7.105, -5.351], [3.072, 1.766, -5.354], [4.613, 4.439, -5.337], [6.15, 7.113, -5.346], [7.692, 0.89, -4.732], [9.229, 3.548, -4.724], [10.767, 6.217, -4.726], [1.532, 0.893, -4.725], [3.068, 3.549, -4.73], [4.615, 6.218, -4.721], [4.614, 0.892, -4.72], [6.155, 3.552, -4.723], [7.694, 6.22, -4.73], [7.69, 0.888, -2.832], [9.227, 3.552, -2.832], [10.765, 6.215, -2.832], [1.538, 0.888, -2.832], [3.076, 3.552, -2.832], [4.614, 6.215, -2.832], [4.614, 0.888, -2.832], [6.152, 3.552, -2.832], [7.69, 6.215, -2.832], [0.0, 0.0, -2.209], [1.538, 2.664, -2.209], [3.076, 5.327, -2.209], [3.076, 0.0, -2.209], [4.614, 2.664, -2.209], [6.152, 5.327, -2.209], [6.152, 0.0, -2.209], [7.69, 2.664, -2.209], [9.227, 5.327, -2.209], [0.0, 0.0, -0.315], [1.538, 2.664, -0.315], [3.076, 5.327, -0.315], [3.076, 0.0, -0.315], [4.614, 2.664, -0.315], [6.152, 5.327, -0.315], [6.152, 0.0, -0.315], [7.69, 2.664, -0.315], [9.227, 5.327, -0.315], [7.69, 0.888, 0.315], [9.227, 3.552, 0.315], [10.765, 6.215, 0.315], [1.538, 0.888, 0.315], [3.076, 3.552, 0.315], [4.614, 6.215, 0.315], [4.614, 0.888, 0.315], [6.152, 3.552, 0.315], [7.69, 6.215, 0.315], [7.69, 0.888, 2.203], [9.227, 3.552, 2.203], [10.765, 6.215, 2.203], [1.538, 0.888, 2.203], [3.076, 3.552, 2.203], [4.614, 6.215, 2.203], [4.614, 0.888, 2.203], [6.152, 3.552, 2.203], [7.69, 6.215, 2.203], [6.152, 1.776, 2.826], [7.69, 4.44, 2.826], [9.227, 7.103, 2.826], [9.227, 1.776, 2.826], [10.765, 4.44, 2.826], [12.303, 7.103, 2.826], [3.076, 1.776, 2.826], [4.614, 4.44, 2.826], [6.152, 7.103, 2.826], [6.17, 1.765, 4.704], [7.689, 4.449, 4.71], [9.23, 7.097, 4.719], [9.232, 1.769, 4.724], [10.754, 4.44, 4.725], [12.295, 7.096, 4.738], [3.077, 1.783, 4.714], [4.612, 4.453, 4.711], [6.147, 7.103, 4.736], [7.708, 0.878, 5.378], [9.205, 3.546, 5.351], [10.757, 6.2, 5.394], [1.546, 0.883, 5.365], [3.08, 3.574, 5.341], [4.596, 6.219, 5.397], [4.622, 0.889, 5.307], [6.153, 3.544, 5.3], [7.695, 6.225, 5.37], [6.142, 3.522, 7.15], [4.639, 0.894, 7.161], [3.084, 3.596, 7.222], [9.17, 3.533, 7.238], [1.576, 0.886, 7.259], [7.704, 6.236, 7.273], [7.719, 0.86, 7.286], [4.579, 6.225, 7.316], [10.738, 6.187, 7.314], [6.142, 5.293, 7.739], [10.774, 2.691, 7.739], [4.606, 2.675, 7.784], [10.771, 7.978, 7.825], [7.619, 2.635, 7.884], [3.141, 0.048, 7.88], [9.18, 5.278, 7.918], [0.07, -0.001, 7.97], [12.278, 5.339, 8.025], [6.24, 5.133, 9.527], [10.816, 2.985, 9.531], [4.728, 2.452, 9.641], [6.004, 0.293, 9.667], [7.228, 2.477, 9.823], [3.486, 0.317, 9.816], [9.152, 4.955, 9.86], [0.373, 0.026, 9.943], [11.803, 5.159, 10.066], [7.077, 6.542, 11.164], [9.27, 2.44, 11.193], [3.017, 2.678, 11.506], [5.454, 3.993, 11.509], [9.915, 6.701, 11.528], [7.7, 0.157, 11.591], [4.801, 6.538, 11.836], [10.407, 4.408, 12.002], [7.084, 2.51, 12.037], [3.538, 0.455, 12.034], [8.193, 4.469, 12.457], [1.29, 0.476, 12.476], [12.298, 5.41, 12.728], [5.35, 1.401, 12.98], [3.085, 1.394, 13.572], [10.033, 5.378, 13.549], [6.496, 3.37, 13.58], [13.423, 7.338, 13.537], [5.899, 5.713, 13.711], [10.581, 3.062, 13.773], [8.276, 7.047, 13.789], [8.221, 1.697, 13.793], [4.166, 3.446, 14.284], [11.118, 7.387, 14.304], [8.19, 4.468, 15.038], [1.282, 0.469, 15.048], [5.84, 4.537, 15.79], [8.139, 0.548, 15.826], [9.306, 6.537, 15.836], [2.395, 2.549, 15.834], [11.034, 4.854, 15.67], [4.112, 0.853, 15.694], [6.421, 2.199, 15.673], [4.134, 6.19, 15.656], [9.339, 2.498, 16.385], [7.032, 6.477, 16.398], [4.115, 3.552, 17.026], [11.023, 7.543, 17.016], [11.058, 3.492, 17.585], [8.755, 7.488, 17.637], [5.286, 5.499, 17.603], [7.616, 1.5, 17.523], [7.0, 3.847, 17.747], [4.722, 7.838, 17.71], [2.406, 1.182, 17.762], [9.317, 5.186, 17.768], [5.251, 1.579, 18.432], [12.149, 5.554, 18.411], [9.254, 2.607, 19.095], [6.942, 6.611, 19.103]]}, "structure_relaxed_in_r2scan": {"lattice_angstrom": [[9.227, 0.0, 0.0], [4.614, 7.991, 0.0], [-0.594, -2.377, 34.124]], "species": ["Mo", "Mo", "Mo", "B", "Mo", "B", "B", "B", "Mo", "Mo", "Mo", "Mo", "B", "B", "B", "B", "B", "Mo", "Mo", "Mo", "Mo", "Mo", "Si", "Si", "Si", "Si", "Si", "Si", "Si", "Si", "Si", "C", "C", "C", "C", "C", "C", "C", "C", "C", "Si", "Si", "Si", "Si", "Si", "Si", "Si", "Si", "Si", "C", "C", "C", "C", "C", "C", "C", "C", "C", "Si", "Si", "Si", "Si", "Si", "Si", "Si", "Si", "Si", "C", "C", "C", "C", "C", "C", "C", "C", "C", "Si", "Si", "Si", "Si", "Si", "Si", "Si", "Si", "Si", "C", "C", "C", "C", "C", "C", "C", "C", "C", "Si", "Si", "Si", "Si", "Si", "Si", "Si", "Si", "Si", "C", "C", "C", "C", "C", "C", "C", "C", "C", "Si", "Si", "Si", "Si", "Si", "Si", "Si", "Si", "Si", "C", "C", "C", "C", "C", "C", "C", "C", "C", "Si", "Si", "Si", "Si", "Si", "Si", "Si", "Si", "Si", "C", "C", "C", "C", "C", "C", "C", "C", "C", "Si", "Si", "Si", "Si", "Si", "Si", "Si", "Si", "Si", "C", "C", "C", "C", "C", "C", "C", "C", "C", "Si", "Si", "Si", "Si", "Si", "Si", "Si", "Si", "Si", "Mo", "Mo", "Mo", "Mo", "Mo", "Mo", "B", "B", "B", "B", "Mo", "Mo", "Mo", "Mo", "B", "B", "B", "B", "Mo", "Mo", "Mo", "Mo", "Mo", "Mo", "Mo", "Mo", "B", "B", "B", "B", "Mo", "Mo", "Mo", "Mo", "Mo", "Mo", "Mo", "Mo", "B", "B", "B", "B", "Mo", "Mo", "Mo", "Mo", "Mo", "Mo", "Mo", "Mo"], "cartesian_positions_angstrom": [[8.151, 2.75, -14.554], [3.46, 5.341, -14.447], [5.809, 6.733, -14.427], [7.472, 5.094, -14.293], [5.795, 1.359, -14.397], [0.621, 1.119, -14.32], [10.919, 7.035, -14.216], [4.03, 3.075, -14.293], [8.631, 6.983, -13.608], [1.822, 3.031, -13.461], [8.058, 0.143, -13.132], [5.852, 3.907, -13.103], [9.226, 1.973, -12.734], [3.654, 3.984, -12.645], [10.43, 7.936, -12.587], [6.913, 5.898, -12.574], [7.509, 2.33, -12.448], [8.648, 4.314, -12.511], [11.028, 5.732, -12.404], [4.142, 1.671, -12.439], [1.684, 0.426, -12.346], [4.619, 6.066, -12.02], [1.59, 2.701, -10.581], [6.149, 0.022, -10.512], [7.643, 2.635, -10.439], [13.796, 7.987, -10.381], [7.721, 7.977, -10.367], [9.233, 5.36, -10.361], [4.636, 2.775, -10.334], [6.292, 5.331, -10.38], [3.093, 5.268, -10.237], [9.232, 3.525, -9.845], [4.636, 0.918, -9.798], [1.527, 0.907, -9.833], [10.774, 6.244, -9.786], [7.66, 0.877, -9.772], [4.655, 6.195, -9.718], [6.192, 3.58, -9.714], [3.06, 3.528, -9.682], [7.745, 6.249, -9.678], [9.218, 3.544, -7.913], [1.53, 0.887, -7.913], [7.675, 0.877, -7.886], [4.617, 0.9, -7.883], [10.77, 6.221, -7.871], [4.631, 6.2, -7.852], [6.161, 3.561, -7.845], [3.064, 3.537, -7.833], [7.704, 6.225, -7.827], [9.222, 1.771, -7.28], [10.749, 4.44, -7.261], [3.066, 1.758, -7.252], [12.311, 7.095, -7.253], [9.245, 7.118, -7.242], [6.152, 1.777, -7.247], [7.7, 4.441, -7.236], [6.154, 7.112, -7.248], [4.613, 4.43, -7.227], [6.151, 1.774, -5.353], [7.696, 4.436, -5.346], [9.235, 7.109, -5.346], [9.227, 1.775, -5.368], [10.756, 4.438, -5.358], [12.305, 7.098, -5.354], [3.072, 1.766, -5.354], [4.615, 4.439, -5.343], [6.148, 7.108, -5.353], [7.691, 0.886, -4.729], [9.228, 3.545, -4.721], [10.767, 6.212, -4.722], [1.534, 0.888, -4.722], [3.072, 3.548, -4.728], [4.615, 6.215, -4.718], [4.614, 0.89, -4.719], [6.153, 3.549, -4.719], [7.69, 6.218, -4.726], [7.69, 0.888, -2.832], [9.227, 3.552, -2.832], [10.765, 6.215, -2.832], [1.538, 0.888, -2.832], [3.076, 3.552, -2.832], [4.614, 6.215, -2.832], [4.614, 0.888, -2.832], [6.152, 3.552, -2.832], [7.69, 6.215, -2.832], [0.0, 0.0, -2.209], [1.538, 2.664, -2.209], [3.076, 5.327, -2.209], [3.076, 0.0, -2.209], [4.614, 2.664, -2.209], [6.152, 5.327, -2.209], [6.152, 0.0, -2.209], [7.69, 2.664, -2.209], [9.227, 5.327, -2.209], [0.0, 0.0, -0.315], [1.538, 2.664, -0.315], [3.076, 5.327, -0.315], [3.076, 0.0, -0.315], [4.614, 2.664, -0.315], [6.152, 5.327, -0.315], [6.152, 0.0, -0.315], [7.69, 2.664, -0.315], [9.227, 5.327, -0.315], [7.69, 0.888, 0.315], [9.227, 3.552, 0.315], [10.765, 6.215, 0.315], [1.538, 0.888, 0.315], [3.076, 3.552, 0.315], [4.614, 6.215, 0.315], [4.614, 0.888, 0.315], [6.152, 3.552, 0.315], [7.69, 6.215, 0.315], [7.69, 0.888, 2.203], [9.227, 3.552, 2.203], [10.765, 6.215, 2.203], [1.538, 0.888, 2.203], [3.076, 3.552, 2.203], [4.614, 6.215, 2.203], [4.614, 0.888, 2.203], [6.152, 3.552, 2.203], [7.69, 6.215, 2.203], [6.152, 1.776, 2.826], [7.69, 4.44, 2.826], [9.227, 7.103, 2.826], [9.227, 1.776, 2.826], [10.765, 4.44, 2.826], [12.303, 7.103, 2.826], [3.076, 1.776, 2.826], [4.614, 4.44, 2.826], [6.152, 7.103, 2.826], [6.169, 1.773, 4.708], [7.689, 4.442, 4.719], [9.226, 7.096, 4.724], [9.232, 1.767, 4.726], [10.754, 4.441, 4.728], [12.293, 7.098, 4.732], [3.079, 1.784, 4.716], [4.61, 4.454, 4.714], [6.152, 7.104, 4.738], [7.704, 0.878, 5.368], [9.208, 3.541, 5.355], [10.755, 6.203, 5.388], [1.55, 0.886, 5.36], [3.08, 3.574, 5.336], [4.592, 6.226, 5.375], [4.625, 0.893, 5.305], [6.148, 3.547, 5.314], [7.696, 6.218, 5.377], [6.13, 3.535, 7.18], [4.638, 0.898, 7.165], [3.089, 3.596, 7.218], [9.173, 3.527, 7.246], [1.577, 0.886, 7.257], [7.692, 6.222, 7.293], [7.708, 0.862, 7.277], [4.574, 6.237, 7.286], [10.736, 6.188, 7.316], [6.117, 5.307, 7.755], [10.783, 2.689, 7.74], [4.599, 2.671, 7.802], [10.76, 7.983, 7.825], [7.611, 2.632, 7.888], [3.146, 0.042, 7.878], [9.181, 5.267, 7.926], [0.059, 0.012, 7.941], [12.28, 5.339, 8.009], [5.978, 5.297, 9.546], [10.844, 2.961, 9.532], [4.711, 2.478, 9.671], [5.994, 0.283, 9.676], [7.256, 2.427, 9.822], [3.509, 0.238, 9.788], [9.251, 4.941, 9.86], [0.319, -0.001, 9.909], [11.89, 5.13, 10.062], [7.1, 6.508, 11.184], [9.299, 2.426, 11.2], [2.987, 2.698, 11.537], [5.453, 4.042, 11.506], [9.906, 6.699, 11.53], [7.713, 0.166, 11.566], [4.797, 6.546, 11.924], [10.417, 4.414, 12.03], [7.068, 2.496, 12.034], [3.565, 0.459, 12.021], [8.228, 4.446, 12.463], [1.312, 0.434, 12.467], [12.276, 5.423, 12.727], [5.337, 1.42, 12.959], [3.086, 1.4, 13.589], [10.044, 5.392, 13.572], [6.497, 3.374, 13.586], [13.396, 7.339, 13.543], [5.877, 5.708, 13.739], [10.591, 3.077, 13.771], [8.294, 7.081, 13.799], [8.202, 1.698, 13.793], [4.172, 3.47, 14.315], [11.104, 7.414, 14.348], [8.18, 4.486, 15.052], [1.286, 0.486, 15.048], [5.839, 4.559, 15.833], [8.142, 0.571, 15.848], [9.298, 6.572, 15.873], [2.395, 2.565, 15.84], [11.03, 4.865, 15.677], [4.121, 0.876, 15.691], [6.43, 2.218, 15.684], [4.136, 6.208, 15.655], [9.34, 2.516, 16.381], [7.034, 6.492, 16.414], [4.11, 3.566, 17.019], [11.034, 7.559, 17.021], [11.057, 3.516, 17.586], [8.762, 7.502, 17.617], [5.286, 5.507, 17.585], [7.626, 1.51, 17.532], [6.988, 3.858, 17.762], [4.729, 7.864, 17.718], [2.401, 1.214, 17.762], [9.323, 5.221, 17.768], [5.253, 1.587, 18.426], [12.155, 5.566, 18.424], [9.249, 2.644, 19.06], [6.943, 6.64, 19.082]]}}, {"contact_face": "(110)", "contact_strains_percent": [3.9, -1.1], "area_angstrom2": 57.4, "formula": "C56B18Mo41Si64", "electron_barrier_eV": 1.33, "hole_barrier_eV": 1.8, "interface_energy_J_per_m2": 2.28, "rough_electron_barrier_at_the_opposite_face_eV": 1.43, "k_mesh": [4, 4, 1], "largest_force_eV_per_angstrom": 0.071, "relaxation_settled": true, "thickest_mixed_layer_angstrom": 0.3, "contact_atoms": 59, "contact_atoms_over_3.6_angstrom_from_the_semiconductors": 39, "structure_from_the_learned_potential": {"lattice_angstrom": [[6.152, 5.327, 0.0], [-7.689, 2.664, 0.0], [-0.235, -1.36, 35.504]], "species": ["Mo", "Mo", "Mo", "B", "B", "B", "B", "B", "B", "Mo", "Mo", "Mo", "Si", "Mo", "Mo", "Mo", "Mo", "Mo", "Si", "Si", "Si", "Si", "Si", "Si", "Si", "C", "C", "C", "C", "C", "C", "C", "Si", "Si", "Si", "Si", "Si", "Si", "Si", "C", "C", "C", "C", "C", "C", "C", "Si", "Si", "Si", "Si", "Si", "Si", "Si", "C", "C", "C", "C", "C", "C", "C", "Si", "Si", "Si", "Si", "Si", "Si", "Si", "C", "C", "C", "C", "C", "C", "C", "Si", "Si", "Si", "Si", "Si", "Si", "Si", "C", "C", "C", "C", "C", "C", "C", "Si", "Si", "Si", "Si", "Si", "Si", "Si", "C", "C", "C", "C", "C", "C", "C", "Si", "Si", "Si", "Si", "Si", "Si", "Si", "C", "C", "C", "C", "C", "C", "C", "Si", "Si", "Si", "Si", "Si", "Si", "Si", "C", "C", "C", "C", "C", "C", "C", "Si", "Si", "Si", "Si", "Si", "Si", "Si", "Mo", "Mo", "Mo", "Mo", "Mo", "Mo", "Mo", "Mo", "Mo", "B", "B", "B", "B", "B", "B", "Mo", "Mo", "Mo", "Mo", "Mo", "Mo", "Mo", "Mo", "Mo", "Mo", "Mo", "Mo", "B", "B", "B", "B", "B", "B", "Mo", "Mo", "Mo", "Mo", "Mo", "Mo", "Mo", "Mo", "Mo"], "cartesian_positions_angstrom": [[-2.856, 3.121, -14.991], [-1.338, 7.545, -14.959], [1.773, 4.022, -14.95], [-1.187, 1.455, -14.427], [-0.517, 3.416, -14.429], [-5.15, 2.472, -14.384], [0.341, 5.911, -14.374], [-4.26, 5.092, -14.338], [4.062, 4.23, -14.324], [1.195, 1.738, -13.652], [-1.954, 5.278, -13.634], [2.644, 6.168, -13.619], [-1.596, 2.689, -12.764], [5.05, 5.428, -12.598], [-4.078, 3.546, -12.585], [0.438, 4.382, -12.576], [0.006, 7.103, -12.487], [3.092, 3.541, -12.328], [-3.033, 5.34, -10.471], [1.531, 2.627, -10.466], [3.049, 5.36, -10.463], [-1.532, 2.66, -10.362], [-1.469, 7.936, -10.35], [-4.711, 2.62, -10.331], [0.019, 5.432, -10.33], [-3.092, 3.548, -9.844], [0.007, 3.569, -9.836], [-1.53, 0.878, -9.822], [3.078, 3.555, -9.849], [-6.175, 3.579, -9.686], [-1.551, 6.19, -9.689], [1.573, 6.216, -9.673], [3.077, 3.554, -7.922], [-3.079, 3.556, -7.897], [-1.537, 0.888, -7.891], [0.004, 3.558, -7.894], [-6.157, 3.563, -7.835], [-1.545, 6.212, -7.836], [1.55, 6.216, -7.824], [-1.538, 4.429, -7.261], [-0.013, 1.787, -7.257], [-4.605, 4.451, -7.266], [-3.062, 1.788, -7.255], [1.543, 4.427, -7.261], [4.599, 4.445, -7.263], [-0.001, 7.106, -7.231], [-0.004, 1.781, -5.354], [1.54, 4.434, -5.355], [-4.608, 4.447, -5.358], [4.607, 4.444, -5.357], [-3.07, 1.781, -5.352], [-1.538, 4.435, -5.355], [-0.002, 7.106, -5.344], [-6.15, 3.558, -4.727], [3.076, 3.554, -4.723], [-3.076, 3.554, -4.723], [-1.543, 6.214, -4.727], [-1.538, 0.89, -4.723], [0.0, 3.553, -4.723], [1.54, 6.215, -4.726], [-6.152, 3.552, -2.832], [3.076, 3.552, -2.832], [-3.076, 3.552, -2.832], [-1.538, 6.215, -2.832], [-1.538, 0.888, -2.832], [0.0, 3.552, -2.832], [1.538, 6.215, -2.832], [-4.614, 2.664, -2.209], [-3.076, 5.327, -2.209], [-1.538, 2.664, -2.209], [0.0, 5.327, -2.209], [0.0, 0.0, -2.209], [1.538, 2.664, -2.209], [3.076, 5.327, -2.209], [-4.614, 2.664, -0.315], [-3.076, 5.327, -0.315], [-1.538, 2.664, -0.315], [0.0, 5.327, -0.315], [0.0, 0.0, -0.315], [1.538, 2.664, -0.315], [3.076, 5.327, -0.315], [-6.152, 3.552, 0.315], [3.076, 3.552, 0.315], [-3.076, 3.552, 0.315], [-1.538, 6.215, 0.315], [-1.538, 0.888, 0.315], [0.0, 3.552, 0.315], [1.538, 6.215, 0.315], [-6.152, 3.552, 2.203], [3.076, 3.552, 2.203], [-3.076, 3.552, 2.203], [-1.538, 6.215, 2.203], [-1.538, 0.888, 2.203], [0.0, 3.552, 2.203], [1.538, 6.215, 2.203], [0.0, 1.776, 2.826], [1.538, 4.44, 2.826], [-4.614, 4.44, 2.826], [4.614, 4.44, 2.826], [-3.076, 1.776, 2.826], [-1.538, 4.44, 2.826], [0.0, 7.103, 2.826], [0.006, 1.781, 4.732], [1.539, 4.431, 4.732], [-4.622, 4.442, 4.733], [4.599, 4.431, 4.716], [-3.075, 1.774, 4.7], [-1.525, 4.43, 4.714], [0.0, 7.121, 4.716], [-6.156, 3.567, 5.412], [3.065, 3.54, 5.41], [-3.073, 3.549, 5.321], [-1.538, 6.214, 5.302], [-1.539, 0.884, 5.323], [0.012, 3.548, 5.406], [1.537, 6.218, 5.322], [-1.537, 6.212, 7.148], [1.54, 6.217, 7.186], [-3.075, 3.545, 7.185], [-1.54, 0.883, 7.189], [0.008, 3.56, 7.332], [-6.168, 3.558, 7.346], [3.079, 3.532, 7.344], [-1.554, 2.653, 7.817], [-4.602, 2.653, 7.823], [3.077, 5.34, 7.82], [0.003, 5.375, 7.83], [6.11, 5.297, 7.835], [-3.028, 5.296, 7.833], [1.53, 2.67, 8.097], [-1.889, 2.485, 9.658], [-4.286, 2.441, 9.663], [3.106, 5.713, 9.66], [-2.624, 5.354, 9.69], [-1.694, 7.583, 9.692], [-0.243, 5.667, 9.689], [1.434, 2.791, 10.153], [3.801, 4.209, 11.387], [-0.885, 3.766, 11.407], [-5.874, 2.577, 11.441], [-0.658, 1.047, 11.529], [1.286, 5.315, 11.516], [-3.682, 4.215, 11.531], [-3.032, 1.755, 12.673], [-1.417, 6.153, 12.715], [1.645, 2.596, 12.74], [4.598, 5.085, 13.342], [-0.639, 2.472, 13.368], [0.86, 6.797, 13.364], [-4.712, 3.281, 13.384], [-3.728, 5.86, 13.396], [0.039, 4.266, 13.403], [-2.322, 3.977, 13.978], [2.339, 4.862, 14.004], [-6.999, 3.116, 14.011], [-1.742, 1.305, 15.214], [-4.829, 4.832, 15.246], [-0.211, 5.747, 15.228], [0.282, 3.097, 15.391], [-2.797, 6.626, 15.38], [-4.342, 2.189, 15.372], [-2.207, 3.943, 16.631], [2.409, 4.829, 16.632], [-6.829, 3.056, 16.634], [-3.873, 5.577, 17.258], [0.739, 6.472, 17.257], [-0.806, 2.017, 17.246], [4.694, 5.472, 17.248], [-4.529, 3.679, 17.264], [0.084, 4.587, 17.252], [-1.555, 6.205, 17.878], [-3.096, 1.764, 17.867], [1.527, 2.648, 17.886], [3.637, 4.398, 19.226], [-5.585, 2.628, 19.232], [-0.972, 3.515, 19.199], [-0.442, 0.849, 19.204], [-3.522, 4.404, 19.213], [1.091, 5.281, 19.2]]}, "structure_relaxed_in_r2scan": {"lattice_angstrom": [[6.152, 5.327, 0.0], [-7.689, 2.664, 0.0], [-0.182, -1.327, 35.563]], "species": ["Mo", "Mo", "Mo", "B", "B", "B", "B", "B", "B", "Mo", "Mo", "Mo", "Si", "Mo", "Mo", "Mo", "Mo", "Mo", "Si", "Si", "Si", "Si", "Si", "Si", "Si", "C", "C", "C", "C", "C", "C", "C", "Si", "Si", "Si", "Si", "Si", "Si", "Si", "C", "C", "C", "C", "C", "C", "C", "Si", "Si", "Si", "Si", "Si", "Si", "Si", "C", "C", "C", "C", "C", "C", "C", "Si", "Si", "Si", "Si", "Si", "Si", "Si", "C", "C", "C", "C", "C", "C", "C", "Si", "Si", "Si", "Si", "Si", "Si", "Si", "C", "C", "C", "C", "C", "C", "C", "Si", "Si", "Si", "Si", "Si", "Si", "Si", "C", "C", "C", "C", "C", "C", "C", "Si", "Si", "Si", "Si", "Si", "Si", "Si", "C", "C", "C", "C", "C", "C", "C", "Si", "Si", "Si", "Si", "Si", "Si", "Si", "C", "C", "C", "C", "C", "C", "C", "Si", "Si", "Si", "Si", "Si", "Si", "Si", "Mo", "Mo", "Mo", "Mo", "Mo", "Mo", "Mo", "Mo", "Mo", "B", "B", "B", "B", "B", "B", "Mo", "Mo", "Mo", "Mo", "Mo", "Mo", "Mo", "Mo", "Mo", "Mo", "Mo", "Mo", "B", "B", "B", "B", "B", "B", "Mo", "Mo", "Mo", "Mo", "Mo", "Mo", "Mo", "Mo", "Mo"], "cartesian_positions_angstrom": [[-2.948, 3.032, -15.09], [-1.402, 7.42, -15.071], [1.664, 3.979, -15.059], [-1.319, 1.399, -14.478], [-0.652, 3.393, -14.476], [-5.259, 2.423, -14.475], [0.218, 5.798, -14.45], [-4.414, 5.048, -14.438], [3.931, 4.175, -14.423], [0.996, 1.705, -13.758], [-2.132, 5.208, -13.633], [2.565, 6.139, -13.701], [-1.742, 2.625, -12.744], [5.08, 5.294, -12.748], [-4.295, 3.536, -12.716], [0.385, 4.301, -12.671], [-0.085, 7.025, -12.582], [2.958, 3.533, -12.449], [-3.057, 5.323, -10.486], [1.539, 2.644, -10.45], [3.061, 5.344, -10.468], [-1.531, 2.663, -10.359], [-1.5, 7.969, -10.38], [-4.65, 2.649, -10.382], [0.013, 5.387, -10.367], [-3.064, 3.557, -9.78], [0.006, 3.557, -9.79], [-1.536, 0.884, -9.782], [3.084, 3.554, -9.813], [-6.158, 3.57, -9.71], [-1.552, 6.203, -9.718], [1.564, 6.222, -9.714], [3.083, 3.55, -7.9], [-3.07, 3.557, -7.875], [-1.538, 0.885, -7.874], [0.006, 3.554, -7.875], [-6.154, 3.56, -7.85], [-1.544, 6.21, -7.852], [1.549, 6.219, -7.852], [-1.531, 4.437, -7.241], [-0.004, 1.782, -7.243], [-4.605, 4.446, -7.252], [-3.068, 1.782, -7.243], [1.547, 4.434, -7.255], [4.607, 4.442, -7.248], [0.001, 7.104, -7.237], [-0.004, 1.778, -5.349], [1.54, 4.435, -5.355], [-4.609, 4.444, -5.354], [4.608, 4.44, -5.352], [-3.073, 1.779, -5.351], [-1.537, 4.437, -5.349], [-0.001, 7.103, -5.348], [-6.15, 3.555, -4.723], [3.076, 3.552, -4.718], [-3.075, 3.553, -4.718], [-1.54, 6.216, -4.721], [-1.538, 0.888, -4.719], [0.001, 3.553, -4.718], [1.54, 6.214, -4.723], [-6.152, 3.552, -2.832], [3.076, 3.552, -2.832], [-3.076, 3.552, -2.832], [-1.538, 6.215, -2.832], [-1.538, 0.888, -2.832], [0.0, 3.552, -2.832], [1.538, 6.215, -2.832], [-4.614, 2.664, -2.209], [-3.076, 5.327, -2.209], [-1.538, 2.664, -2.209], [0.0, 5.327, -2.209], [0.0, 0.0, -2.209], [1.538, 2.664, -2.209], [3.076, 5.327, -2.209], [-4.614, 2.664, -0.315], [-3.076, 5.327, -0.315], [-1.538, 2.664, -0.315], [0.0, 5.327, -0.315], [0.0, 0.0, -0.315], [1.538, 2.664, -0.315], [3.076, 5.327, -0.315], [-6.152, 3.552, 0.315], [3.076, 3.552, 0.315], [-3.076, 3.552, 0.315], [-1.538, 6.215, 0.315], [-1.538, 0.888, 0.315], [0.0, 3.552, 0.315], [1.538, 6.215, 0.315], [-6.152, 3.552, 2.203], [3.076, 3.552, 2.203], [-3.076, 3.552, 2.203], [-1.538, 6.215, 2.203], [-1.538, 0.888, 2.203], [0.0, 3.552, 2.203], [1.538, 6.215, 2.203], [0.0, 1.776, 2.826], [1.538, 4.44, 2.826], [-4.614, 4.44, 2.826], [4.614, 4.44, 2.826], [-3.076, 1.776, 2.826], [-1.538, 4.44, 2.826], [0.0, 7.103, 2.826], [0.009, 1.779, 4.734], [1.536, 4.43, 4.733], [-4.62, 4.444, 4.732], [4.601, 4.433, 4.717], [-3.077, 1.774, 4.702], [-1.527, 4.43, 4.716], [0.001, 7.119, 4.717], [-6.152, 3.565, 5.406], [3.065, 3.543, 5.401], [-3.075, 3.548, 5.321], [-1.537, 6.213, 5.298], [-1.539, 0.886, 5.323], [0.008, 3.546, 5.404], [1.534, 6.215, 5.322], [-1.535, 6.214, 7.145], [1.539, 6.22, 7.19], [-3.075, 3.544, 7.187], [-1.54, 0.887, 7.19], [0.01, 3.559, 7.339], [-6.164, 3.563, 7.344], [3.078, 3.538, 7.336], [-1.561, 2.654, 7.829], [-4.597, 2.652, 7.828], [3.078, 5.348, 7.82], [-0.001, 5.378, 7.835], [6.113, 5.298, 7.828], [-3.028, 5.298, 7.82], [1.536, 2.671, 8.087], [-1.9, 2.49, 9.677], [-4.309, 2.431, 9.678], [3.11, 5.71, 9.664], [-2.644, 5.368, 9.668], [-1.704, 7.582, 9.675], [-0.241, 5.674, 9.697], [1.468, 2.765, 10.129], [3.766, 4.176, 11.372], [-0.867, 3.789, 11.392], [-5.922, 2.577, 11.431], [-0.677, 1.023, 11.512], [1.307, 5.31, 11.508], [-3.667, 4.185, 11.508], [-3.015, 1.768, 12.725], [-1.458, 6.134, 12.733], [1.638, 2.58, 12.749], [4.557, 5.046, 13.343], [-0.651, 2.439, 13.342], [0.86, 6.772, 13.341], [-4.735, 3.265, 13.365], [-3.742, 5.848, 13.371], [0.009, 4.201, 13.401], [-2.366, 3.942, 13.994], [2.294, 4.812, 13.988], [-7.016, 3.082, 14.002], [-1.738, 1.248, 15.168], [-4.837, 4.791, 15.222], [-0.23, 5.711, 15.196], [0.229, 3.066, 15.39], [-2.833, 6.568, 15.375], [-4.367, 2.158, 15.358], [-2.248, 3.893, 16.651], [2.382, 4.785, 16.63], [-6.851, 3.017, 16.639], [-3.921, 5.522, 17.239], [0.705, 6.41, 17.232], [-0.853, 1.977, 17.236], [4.659, 5.44, 17.228], [-4.565, 3.648, 17.244], [0.06, 4.554, 17.225], [-1.588, 6.165, 17.821], [-3.142, 1.716, 17.85], [1.481, 2.606, 17.844], [3.629, 4.358, 19.206], [-5.621, 2.578, 19.207], [-1.016, 3.475, 19.186], [-0.501, 0.82, 19.202], [-3.587, 4.369, 19.206], [1.044, 5.234, 19.203]]}}, {"contact_face": "(101)", "contact_strains_percent": [-1.7, -3.8], "area_angstrom2": 57.4, "formula": "C56B25Mo47Si64", "electron_barrier_eV": 1.42, "hole_barrier_eV": 1.72, "interface_energy_J_per_m2": 2.26, "rough_electron_barrier_at_the_opposite_face_eV": 1.2, "k_mesh": [6, 4, 1], "largest_force_eV_per_angstrom": 0.144, "relaxation_settled": true, "thickest_mixed_layer_angstrom": 1.2, "contact_atoms": 72, "contact_atoms_over_3.6_angstrom_from_the_semiconductors": 45, "structure_from_the_learned_potential": {"lattice_angstrom": [[4.614, 2.664, 0.0], [-7.689, 7.991, 0.0], [0.765, -0.729, 37.096]], "species": ["Mo", "Mo", "Mo", "B", "B", "B", "Mo", "Mo", "Mo", "Mo", "Mo", "B", "B", "Mo", "B", "Si", "Mo", "Mo", "Si", "Si", "Si", "Si", "Si", "Si", "Si", "C", "C", "C", "C", "C", "C", "C", "Si", "Si", "Si", "Si", "Si", "Si", "Si", "C", "C", "C", "C", "C", "C", "C", "Si", "Si", "Si", "Si", "Si", "Si", "Si", "C", "C", "C", "C", "C", "C", "C", "Si", "Si", "Si", "Si", "Si", "Si", "Si", "C", "C", "C", "C", "C", "C", "C", "Si", "Si", "Si", "Si", "Si", "Si", "Si", "C", "C", "C", "C", "C", "C", "C", "Si", "Si", "Si", "Si", "Si", "Si", "Si", "C", "C", "C", "C", "C", "C", "C", "Si", "Si", "Si", "Si", "Si", "Si", "Si", "C", "C", "C", "C", "C", "C", "C", "Si", "Si", "Si", "Si", "Si", "Si", "Si", "C", "C", "C", "C", "C", "C", "C", "B", "Si", "Si", "Si", "Si", "Si", "Si", "Si", "Mo", "Mo", "Mo", "Mo", "Mo", "Mo", "B", "B", "B", "Mo", "Mo", "Mo", "B", "B", "B", "Mo", "Mo", "Mo", "Mo", "Mo", "Mo", "B", "B", "B", "Mo", "Mo", "Mo", "Mo", "Mo", "Mo", "B", "B", "B", "Mo", "Mo", "Mo", "Mo", "Mo", "Mo", "B", "B", "B", "Mo", "Mo", "Mo", "Mo", "Mo", "Mo", "B", "B", "B", "Mo", "Mo", "Mo"], "cartesian_positions_angstrom": [[-5.334, 6.118, -14.798], [-1.296, 4.369, -14.736], [2.82, 2.589, -14.733], [-7.124, 7.448, -14.342], [0.947, 3.882, -14.261], [-3.097, 5.682, -14.164], [0.092, 1.763, -14.162], [-3.458, 8.027, -14.106], [0.598, 6.232, -14.066], [2.483, 4.874, -12.888], [-5.641, 8.416, -12.806], [-1.887, 8.998, -12.885], [-2.498, 4.592, -12.718], [-1.565, 6.664, -12.696], [1.615, 2.715, -12.682], [-3.675, 10.257, -12.583], [-0.214, 3.954, -12.264], [-4.356, 5.969, -12.227], [1.542, 2.691, -10.502], [-4.591, 7.981, -10.444], [-1.575, 2.653, -10.387], [-1.541, 7.972, -10.375], [0.022, 5.44, -10.359], [4.566, 2.645, -10.349], [-2.977, 5.288, -10.333], [1.517, 0.893, -9.858], [-0.002, 3.571, -9.828], [-4.594, 6.204, -9.797], [-3.074, 8.867, -9.769], [3.053, 3.543, -9.756], [-1.518, 6.236, -9.683], [-3.05, 3.557, -9.686], [-0.001, 3.563, -7.908], [-6.155, 8.886, -7.914], [-4.606, 6.214, -7.886], [-3.078, 8.874, -7.872], [3.06, 3.551, -7.869], [-1.532, 6.225, -7.815], [-3.07, 3.555, -7.823], [-0.003, 1.78, -7.287], [-6.152, 7.109, -7.283], [-4.621, 9.762, -7.27], [-1.526, 4.44, -7.24], [-3.084, 7.106, -7.243], [1.528, 4.434, -7.247], [0.006, 7.117, -7.23], [0.002, 1.778, -5.367], [-6.151, 7.109, -5.365], [-4.617, 9.766, -5.361], [0.002, 7.112, -5.337], [-3.081, 7.106, -5.345], [1.535, 4.436, -5.349], [-1.53, 4.438, -5.342], [1.536, 0.89, -4.732], [-4.618, 6.222, -4.72], [-3.075, 8.884, -4.731], [-3.075, 3.552, -4.722], [-1.539, 6.217, -4.721], [3.078, 3.551, -4.733], [0.002, 3.547, -4.721], [1.538, 0.888, -2.832], [-4.614, 6.215, -2.832], [-3.076, 8.879, -2.832], [-3.076, 3.552, -2.832], [-1.538, 6.215, -2.832], [3.076, 3.552, -2.832], [0.0, 3.552, -2.832], [-4.614, 7.991, -2.209], [-3.076, 5.327, -2.209], [-1.538, 7.991, -2.209], [-1.538, 2.664, -2.209], [0.0, 5.327, -2.209], [0.0, 0.0, -2.209], [1.538, 2.664, -2.209], [-4.614, 7.991, -0.315], [-3.076, 5.327, -0.315], [-1.538, 7.991, -0.315], [-1.538, 2.664, -0.315], [0.0, 5.327, -0.315], [0.0, 0.0, -0.315], [1.538, 2.664, -0.315], [1.538, 0.888, 0.315], [-4.614, 6.215, 0.315], [-3.076, 8.879, 0.315], [-3.076, 3.552, 0.315], [-1.538, 6.215, 0.315], [3.076, 3.552, 0.315], [0.0, 3.552, 0.315], [1.538, 0.888, 2.203], [-4.614, 6.215, 2.203], [-3.076, 8.879, 2.203], [-3.076, 3.552, 2.203], [-1.538, 6.215, 2.203], [3.076, 3.552, 2.203], [0.0, 3.552, 2.203], [0.0, 1.776, 2.826], [-6.152, 7.103, 2.826], [-4.614, 9.767, 2.826], [0.0, 7.103, 2.826], [-3.076, 7.103, 2.826], [1.538, 4.44, 2.826], [-1.538, 4.44, 2.826], [-0.004, 1.774, 4.72], [-6.149, 7.11, 4.708], [-4.615, 9.772, 4.733], [-0.004, 7.094, 4.717], [-3.07, 7.094, 4.728], [1.541, 4.44, 4.72], [-1.54, 4.439, 4.716], [1.53, 0.889, 5.367], [-4.628, 6.207, 5.336], [-3.06, 8.881, 5.341], [-3.078, 3.551, 5.348], [-1.529, 6.203, 5.383], [3.076, 3.559, 5.39], [-0.003, 3.551, 5.331], [-0.001, 3.556, 7.204], [-3.046, 8.867, 7.215], [-4.643, 6.199, 7.211], [-3.076, 3.553, 7.234], [1.527, 0.899, 7.259], [3.066, 3.579, 7.3], [-1.511, 6.18, 7.295], [-4.604, 8.007, 7.767], [-3.113, 5.328, 7.824], [1.504, 2.671, 7.866], [-1.526, 2.724, 7.891], [-3.084, 10.636, 7.894], [0.067, 5.28, 7.893], [-1.536, 7.947, 7.919], [1.422, 2.889, 9.416], [-4.209, 7.836, 9.556], [-3.317, 5.625, 9.668], [-1.655, 3.077, 9.776], [-3.193, 10.526, 9.8], [0.487, 4.876, 9.806], [-1.686, 7.655, 9.892], [1.679, 1.354, 10.669], [2.557, 3.646, 11.198], [-1.533, 5.29, 11.292], [-5.688, 6.986, 11.305], [-4.286, 4.504, 11.736], [-3.708, 8.963, 11.773], [-0.147, 2.814, 11.816], [0.173, 0.442, 11.928], [-3.395, 6.592, 11.961], [0.729, 4.88, 11.974], [-2.35, 3.203, 13.233], [-1.836, 7.598, 13.234], [1.75, 1.418, 13.253], [-2.766, 5.495, 13.283], [1.376, 3.758, 13.298], [-6.861, 7.294, 13.305], [3.611, 3.288, 13.818], [-4.601, 6.819, 13.83], [-0.483, 5.053, 13.85], [-4.09, 4.476, 14.999], [-3.582, 8.915, 14.987], [0.013, 2.704, 14.993], [-1.83, 3.985, 15.505], [-1.322, 8.422, 15.491], [2.273, 2.214, 15.505], [-2.22, 6.329, 15.577], [-6.321, 8.108, 15.576], [1.889, 4.558, 15.581], [-4.416, 6.774, 16.912], [3.79, 3.222, 16.917], [-0.311, 4.994, 16.917], [-0.693, 7.336, 16.985], [-4.794, 9.114, 16.984], [-1.203, 2.897, 16.992], [-2.535, 8.62, 17.492], [1.054, 2.406, 17.502], [-3.047, 4.176, 17.502], [-2.033, 6.271, 18.672], [-6.14, 8.052, 18.671], [2.059, 4.497, 18.682], [0.22, 5.785, 19.192], [-3.874, 7.562, 19.162], [-0.293, 1.347, 19.191], [-4.764, 5.46, 19.255], [3.428, 1.914, 19.267], [-0.671, 3.684, 19.271], [-2.348, 8.561, 20.57], [1.224, 2.344, 20.615], [-2.866, 4.114, 20.61], [-3.233, 6.473, 20.67], [-7.354, 8.24, 20.674], [0.848, 4.688, 20.702], [-5.063, 7.759, 21.149], [-1.512, 1.548, 21.185], [-0.991, 5.972, 21.19]]}, "structure_relaxed_in_r2scan": {"lattice_angstrom": [[4.614, 2.664, 0.0], [-7.689, 7.991, 0.0], [0.655, -0.706, 37.147]], "species": ["Mo", "Mo", "Mo", "B", "B", "B", "Mo", "Mo", "Mo", "Mo", "Mo", "B", "B", "Mo", "B", "Si", "Mo", "Mo", "Si", "Si", "Si", "Si", "Si", "Si", "Si", "C", "C", "C", "C", "C", "C", "C", "Si", "Si", "Si", "Si", "Si", "Si", "Si", "C", "C", "C", "C", "C", "C", "C", "Si", "Si", "Si", "Si", "Si", "Si", "Si", "C", "C", "C", "C", "C", "C", "C", "Si", "Si", "Si", "Si", "Si", "Si", "Si", "C", "C", "C", "C", "C", "C", "C", "Si", "Si", "Si", "Si", "Si", "Si", "Si", "C", "C", "C", "C", "C", "C", "C", "Si", "Si", "Si", "Si", "Si", "Si", "Si", "C", "C", "C", "C", "C", "C", "C", "Si", "Si", "Si", "Si", "Si", "Si", "Si", "C", "C", "C", "C", "C", "C", "C", "Si", "Si", "Si", "Si", "Si", "Si", "Si", "C", "C", "C", "C", "C", "C", "C", "B", "Si", "Si", "Si", "Si", "Si", "Si", "Si", "Mo", "Mo", "Mo", "Mo", "Mo", "Mo", "B", "B", "B", "Mo", "Mo", "Mo", "B", "B", "B", "Mo", "Mo", "Mo", "Mo", "Mo", "Mo", "B", "B", "B", "Mo", "Mo", "Mo", "Mo", "Mo", "Mo", "B", "B", "B", "Mo", "Mo", "Mo", "Mo", "Mo", "Mo", "B", "B", "B", "Mo", "Mo", "Mo", "Mo", "Mo", "Mo", "B", "B", "B", "Mo", "Mo", "Mo"], "cartesian_positions_angstrom": [[-5.29, 6.138, -14.816], [-1.237, 4.409, -14.732], [2.856, 2.628, -14.742], [-7.103, 7.492, -14.384], [1.005, 3.9, -14.249], [-3.051, 5.719, -14.159], [0.157, 1.799, -14.21], [-3.423, 8.051, -14.164], [0.674, 6.262, -14.121], [2.56, 4.919, -12.937], [-5.582, 8.394, -12.859], [-1.882, 9.031, -12.931], [-2.429, 4.612, -12.736], [-1.458, 6.73, -12.78], [1.714, 2.683, -12.68], [-3.645, 10.25, -12.586], [-0.155, 3.904, -12.252], [-4.333, 5.889, -12.23], [1.557, 2.666, -10.509], [-4.616, 8.018, -10.473], [-1.588, 2.632, -10.409], [-1.548, 7.926, -10.398], [0.004, 5.493, -10.386], [4.579, 2.647, -10.354], [-2.966, 5.293, -10.312], [1.505, 0.903, -9.808], [-0.0, 3.589, -9.865], [-4.594, 6.214, -9.814], [-3.068, 8.858, -9.774], [3.053, 3.53, -9.746], [-1.527, 6.22, -9.627], [-3.05, 3.56, -9.686], [-0.006, 3.572, -7.922], [-6.162, 8.886, -7.9], [-4.608, 6.216, -7.896], [-3.077, 8.867, -7.884], [3.06, 3.547, -7.873], [-1.536, 6.218, -7.791], [-3.073, 3.554, -7.828], [-0.009, 1.789, -7.281], [-6.152, 7.105, -7.275], [-4.618, 9.76, -7.261], [-1.529, 4.432, -7.225], [-3.088, 7.105, -7.232], [1.526, 4.434, -7.248], [0.004, 7.119, -7.223], [-0.003, 1.782, -5.368], [-6.152, 7.105, -5.365], [-4.617, 9.764, -5.362], [0.001, 7.113, -5.338], [-3.086, 7.107, -5.344], [1.531, 4.433, -5.352], [-1.531, 4.432, -5.339], [1.533, 0.888, -4.732], [-4.619, 6.221, -4.714], [-3.076, 8.883, -4.725], [-3.077, 3.549, -4.719], [-1.54, 6.216, -4.72], [3.076, 3.551, -4.731], [0.001, 3.547, -4.715], [1.538, 0.888, -2.832], [-4.614, 6.215, -2.832], [-3.076, 8.879, -2.832], [-3.076, 3.552, -2.832], [-1.538, 6.215, -2.832], [3.076, 3.552, -2.832], [0.0, 3.552, -2.832], [-4.614, 7.991, -2.209], [-3.076, 5.327, -2.209], [-1.538, 7.991, -2.209], [-1.538, 2.664, -2.209], [0.0, 5.327, -2.209], [0.0, 0.0, -2.209], [1.538, 2.664, -2.209], [-4.614, 7.991, -0.315], [-3.076, 5.327, -0.315], [-1.538, 7.991, -0.315], [-1.538, 2.664, -0.315], [0.0, 5.327, -0.315], [0.0, 0.0, -0.315], [1.538, 2.664, -0.315], [1.538, 0.888, 0.315], [-4.614, 6.215, 0.315], [-3.076, 8.879, 0.315], [-3.076, 3.552, 0.315], [-1.538, 6.215, 0.315], [3.076, 3.552, 0.315], [0.0, 3.552, 0.315], [1.538, 0.888, 2.203], [-4.614, 6.215, 2.203], [-3.076, 8.879, 2.203], [-3.076, 3.552, 2.203], [-1.538, 6.215, 2.203], [3.076, 3.552, 2.203], [0.0, 3.552, 2.203], [0.0, 1.776, 2.826], [-6.152, 7.103, 2.826], [-4.614, 9.767, 2.826], [0.0, 7.103, 2.826], [-3.076, 7.103, 2.826], [1.538, 4.44, 2.826], [-1.538, 4.44, 2.826], [0.001, 1.771, 4.725], [-6.148, 7.107, 4.714], [-4.613, 9.768, 4.74], [0.003, 7.097, 4.714], [-3.065, 7.097, 4.73], [1.544, 4.438, 4.718], [-1.533, 4.438, 4.712], [1.533, 0.884, 5.372], [-4.62, 6.21, 5.332], [-3.059, 8.88, 5.351], [-3.071, 3.55, 5.333], [-1.518, 6.203, 5.366], [3.08, 3.556, 5.384], [0.002, 3.55, 5.323], [0.01, 3.554, 7.194], [-3.047, 8.863, 7.235], [-4.628, 6.197, 7.21], [-3.061, 3.548, 7.215], [1.535, 0.89, 7.279], [3.067, 3.579, 7.298], [-1.496, 6.182, 7.274], [-4.594, 7.995, 7.798], [-3.087, 5.319, 7.791], [1.507, 2.673, 7.859], [-1.517, 2.726, 7.879], [-3.087, 10.634, 7.916], [0.077, 5.284, 7.887], [-1.521, 7.946, 7.906], [1.387, 2.869, 9.416], [-4.207, 7.744, 9.597], [-3.224, 5.563, 9.634], [-1.651, 3.097, 9.768], [-3.285, 10.571, 9.809], [0.466, 4.869, 9.783], [-1.654, 7.684, 9.867], [1.637, 1.348, 10.663], [2.515, 3.65, 11.204], [-1.528, 5.294, 11.319], [-5.726, 7.017, 11.362], [-4.326, 4.544, 11.713], [-3.764, 8.98, 11.788], [-0.185, 2.818, 11.815], [0.128, 0.473, 11.952], [-3.44, 6.612, 11.958], [0.708, 4.885, 11.958], [-2.378, 3.195, 13.246], [-1.892, 7.613, 13.225], [1.717, 1.432, 13.279], [-2.796, 5.49, 13.287], [1.333, 3.756, 13.311], [-6.899, 7.306, 13.356], [3.577, 3.305, 13.826], [-4.635, 6.836, 13.826], [-0.496, 5.075, 13.846], [-4.141, 4.494, 15.013], [-3.64, 8.925, 15.016], [-0.039, 2.728, 15.022], [-1.876, 4.033, 15.503], [-1.369, 8.459, 15.487], [2.224, 2.25, 15.511], [-2.254, 6.359, 15.575], [-6.356, 8.14, 15.6], [1.864, 4.599, 15.603], [-4.466, 6.778, 16.925], [3.735, 3.227, 16.928], [-0.364, 4.995, 16.925], [-0.724, 7.327, 17.021], [-4.826, 9.11, 17.027], [-1.227, 2.891, 17.049], [-2.556, 8.641, 17.493], [1.032, 2.433, 17.509], [-3.07, 4.198, 17.502], [-2.097, 6.301, 18.702], [-6.206, 8.08, 18.703], [1.993, 4.531, 18.708], [0.164, 5.839, 19.192], [-3.939, 7.614, 19.155], [-0.353, 1.398, 19.172], [-4.8, 5.503, 19.27], [3.392, 1.957, 19.28], [-0.708, 3.73, 19.301], [-2.41, 8.581, 20.579], [1.174, 2.36, 20.616], [-2.915, 4.136, 20.631], [-3.279, 6.489, 20.689], [-7.393, 8.244, 20.711], [0.813, 4.702, 20.734], [-5.107, 7.797, 21.165], [-1.542, 1.575, 21.179], [-1.03, 5.998, 21.2]]}}, {"contact_face": "(110)", "contact_strains_percent": [2.0, -2.9], "area_angstrom2": 73.7, "formula": "C72B24Mo55Si80", "electron_barrier_eV": 1.71, "hole_barrier_eV": 1.43, "interface_energy_J_per_m2": 2.56, "rough_electron_barrier_at_the_opposite_face_eV": 1.11, "k_mesh": [4, 4, 1], "largest_force_eV_per_angstrom": 0.067, "relaxation_settled": true, "thickest_mixed_layer_angstrom": 0.0, "contact_atoms": 79, "contact_atoms_over_3.6_angstrom_from_the_semiconductors": 56, "structure_from_the_learned_potential": {"lattice_angstrom": [[9.227, 0.0, 0.0], [4.614, 7.991, 0.0], [4.602, 2.585, 35.474]], "species": ["Mo", "Mo", "Mo", "Mo", "B", "B", "B", "B", "B", "B", "B", "B", "Mo", "Mo", "Mo", "Mo", "Mo", "Mo", "Mo", "Mo", "Mo", "Mo", "Mo", "Si", "Si", "Si", "Si", "Si", "Si", "Si", "Si", "Si", "C", "C", "C", "C", "C", "C", "C", "C", "C", "Si", "Si", "Si", "Si", "Si", "Si", "Si", "Si", "Si", "C", "C", "C", "C", "C", "C", "C", "C", "C", "Si", "Si", "Si", "Si", "Si", "Si", "Si", "Si", "Si", "C", "C", "C", "C", "C", "C", "C", "C", "C", "Si", "Si", "Si", "Si", "Si", "Si", "Si", "Si", "Si", "C", "C", "C", "C", "C", "C", "C", "C", "C", "Si", "Si", "Si", "Si", "Si", "Si", "Si", "Si", "Si", "C", "C", "C", "C", "C", "C", "C", "C", "C", "Si", "Si", "Si", "Si", "Si", "Si", "Si", "Si", "Si", "C", "C", "C", "C", "C", "C", "C", "C", "C", "Si", "Si", "Si", "Si", "Si", "Si", "Si", "Si", "Si", "C", "C", "C", "C", "C", "C", "C", "C", "C", "Si", "Si", "Si", "Si", "Si", "Si", "Si", "Si", "Si", "C", "C", "C", "C", "C", "C", "C", "C", "C", "Si", "Si", "Si", "Si", "Si", "Si", "Si", "Si", "Mo", "Mo", "Mo", "Mo", "Mo", "Mo", "Mo", "Mo", "Mo", "Mo", "Mo", "Mo", "B", "B", "B", "B", "B", "B", "B", "B", "Mo", "Mo", "Mo", "Mo", "Mo", "Mo", "Mo", "Mo", "Mo", "Mo", "Mo", "Mo", "Mo", "Mo", "Mo", "Mo", "B", "B", "B", "B", "B", "B", "B", "B", "Mo", "Mo", "Mo", "Mo", "Mo", "Mo", "Mo", "Mo", "Mo", "Mo", "Mo", "Mo"], "cartesian_positions_angstrom": [[3.083, 2.959, -14.918], [7.697, 2.977, -14.865], [5.35, 6.991, -14.843], [10.041, 6.988, -14.842], [1.708, 1.068, -14.412], [4.452, 1.067, -14.413], [8.676, 5.102, -14.272], [6.712, 5.101, -14.272], [4.01, 5.009, -14.199], [11.38, 5.008, -14.198], [6.308, 1.063, -14.172], [9.081, 1.061, -14.172], [7.695, 7.151, -13.544], [5.409, 3.153, -13.537], [9.981, 3.15, -13.537], [12.308, 7.032, -13.402], [5.308, 5.76, -12.438], [10.08, 5.756, -12.437], [7.696, 4.396, -12.402], [7.694, 1.494, -12.381], [3.08, 3.876, -12.338], [4.811, 0.779, -12.285], [1.351, 0.782, -12.285], [10.698, 2.713, -10.466], [4.681, 2.713, -10.464], [7.69, 7.917, -10.45], [10.797, 7.97, -10.448], [13.811, 7.971, -10.451], [12.304, 5.376, -10.442], [7.69, 2.783, -10.276], [6.285, 5.26, -10.256], [9.096, 5.261, -10.256], [3.076, 3.562, -9.86], [4.615, 0.895, -9.847], [1.537, 0.895, -9.848], [10.744, 6.204, -9.837], [4.636, 6.205, -9.838], [7.69, 0.902, -9.833], [6.133, 3.535, -9.617], [9.246, 3.535, -9.616], [7.69, 6.251, -9.598], [4.619, 0.891, -7.927], [1.533, 0.891, -7.928], [3.076, 3.561, -7.928], [7.69, 0.896, -7.904], [4.624, 6.213, -7.899], [10.756, 6.213, -7.898], [6.143, 3.546, -7.786], [9.236, 3.546, -7.786], [7.69, 6.232, -7.772], [12.304, 7.103, -7.308], [3.076, 1.78, -7.308], [4.594, 4.449, -7.254], [10.784, 4.449, -7.253], [9.229, 1.756, -7.252], [6.149, 1.756, -7.252], [6.134, 7.122, -7.248], [9.244, 7.122, -7.248], [7.689, 4.441, -7.195], [6.15, 1.766, -5.352], [7.69, 4.44, -5.321], [9.236, 7.114, -5.348], [9.229, 1.766, -5.352], [10.776, 4.445, -5.351], [12.304, 7.104, -5.373], [3.076, 1.779, -5.377], [4.603, 4.445, -5.352], [6.143, 7.114, -5.349], [7.69, 0.882, -4.728], [9.235, 3.549, -4.723], [10.77, 6.22, -4.728], [1.543, 0.894, -4.726], [3.076, 3.548, -4.726], [4.609, 6.22, -4.728], [4.609, 0.894, -4.726], [6.144, 3.549, -4.723], [7.69, 6.225, -4.723], [7.69, 0.888, -2.832], [9.227, 3.552, -2.832], [10.765, 6.215, -2.832], [1.538, 0.888, -2.832], [3.076, 3.552, -2.832], [4.614, 6.215, -2.832], [4.614, 0.888, -2.832], [6.152, 3.552, -2.832], [7.69, 6.215, -2.832], [0.0, 0.0, -2.209], [1.538, 2.664, -2.209], [3.076, 5.327, -2.209], [3.076, 0.0, -2.209], [4.614, 2.664, -2.209], [6.152, 5.327, -2.209], [6.152, 0.0, -2.209], [7.69, 2.664, -2.209], [9.227, 5.327, -2.209], [0.0, 0.0, -0.315], [1.538, 2.664, -0.315], [3.076, 5.327, -0.315], [3.076, 0.0, -0.315], [4.614, 2.664, -0.315], [6.152, 5.327, -0.315], [6.152, 0.0, -0.315], [7.69, 2.664, -0.315], [9.227, 5.327, -0.315], [7.69, 0.888, 0.315], [9.227, 3.552, 0.315], [10.765, 6.215, 0.315], [1.538, 0.888, 0.315], [3.076, 3.552, 0.315], [4.614, 6.215, 0.315], [4.614, 0.888, 0.315], [6.152, 3.552, 0.315], [7.69, 6.215, 0.315], [7.69, 0.888, 2.203], [9.227, 3.552, 2.203], [10.765, 6.215, 2.203], [1.538, 0.888, 2.203], [3.076, 3.552, 2.203], [4.614, 6.215, 2.203], [4.614, 0.888, 2.203], [6.152, 3.552, 2.203], [7.69, 6.215, 2.203], [6.152, 1.776, 2.826], [7.69, 4.44, 2.826], [9.227, 7.103, 2.826], [9.227, 1.776, 2.826], [10.765, 4.44, 2.826], [12.303, 7.103, 2.826], [3.076, 1.776, 2.826], [4.614, 4.44, 2.826], [6.152, 7.103, 2.826], [6.146, 1.771, 4.713], [7.689, 4.417, 4.701], [9.239, 7.099, 4.718], [9.232, 1.771, 4.713], [10.769, 4.445, 4.742], [12.303, 7.107, 4.732], [3.076, 1.79, 4.733], [4.609, 4.446, 4.741], [6.141, 7.1, 4.717], [7.689, 0.898, 5.336], [9.229, 3.537, 5.337], [10.78, 6.22, 5.399], [1.548, 0.884, 5.352], [3.075, 3.572, 5.414], [4.6, 6.222, 5.396], [4.603, 0.883, 5.351], [6.149, 3.537, 5.337], [7.69, 6.201, 5.281], [7.689, 6.169, 7.12], [7.688, 0.943, 7.219], [9.212, 3.514, 7.223], [6.162, 3.513, 7.224], [4.592, 0.876, 7.238], [1.557, 0.878, 7.239], [4.603, 6.239, 7.32], [10.781, 6.235, 7.326], [3.076, 3.58, 7.349], [6.148, 5.298, 7.763], [9.232, 5.299, 7.765], [6.158, 0.049, 7.84], [9.219, 0.052, 7.841], [4.605, 2.654, 7.868], [1.542, 2.658, 7.867], [7.688, 7.904, 7.839], [7.687, 2.68, 7.914], [12.31, 5.367, 8.081], [6.483, 5.178, 9.589], [8.891, 5.176, 9.59], [6.174, 0.543, 9.656], [7.686, 7.271, 9.638], [9.201, 0.546, 9.659], [10.488, 2.528, 9.751], [4.87, 2.509, 9.754], [3.147, 5.394, 10.11], [7.684, 2.789, 10.23], [5.495, 6.915, 11.335], [9.861, 6.921, 11.34], [3.064, 3.12, 11.438], [7.681, 0.17, 11.566], [5.417, 4.234, 11.57], [9.943, 4.24, 11.579], [3.068, 0.524, 11.624], [9.918, 1.716, 12.619], [5.444, 1.716, 12.622], [7.68, 5.668, 12.681], [12.292, 5.734, 12.73], [6.754, 3.591, 13.319], [8.606, 3.592, 13.324], [9.021, 7.632, 13.347], [4.455, 7.611, 13.355], [6.341, 7.632, 13.347], [10.907, 7.614, 13.358], [4.05, 3.651, 13.421], [11.314, 3.651, 13.422], [7.682, 1.568, 13.988], [5.387, 5.568, 14.016], [9.975, 5.568, 14.019], [3.068, 1.594, 14.026], [12.297, 6.976, 15.32], [9.99, 2.977, 15.315], [7.683, 6.97, 15.291], [5.378, 2.977, 15.316], [5.362, 0.311, 15.33], [7.681, 4.288, 15.312], [0.774, 0.31, 15.329], [3.069, 4.32, 15.367], [9.989, 5.584, 16.665], [7.683, 1.579, 16.653], [5.376, 5.584, 16.664], [3.069, 1.584, 16.679], [6.379, 7.619, 17.313], [4.042, 3.614, 17.324], [10.976, 7.622, 17.307], [8.676, 3.62, 17.296], [13.616, 7.623, 17.308], [11.323, 3.614, 17.326], [8.986, 7.619, 17.314], [6.688, 3.62, 17.298], [9.994, 1.696, 17.951], [12.297, 5.698, 17.945], [5.373, 1.696, 17.951], [7.683, 5.681, 17.945], [5.375, 6.971, 19.346], [3.071, 2.967, 19.382], [9.994, 6.971, 19.346], [7.684, 2.96, 19.328], [7.682, 0.314, 19.21], [10.018, 4.304, 19.189], [3.069, 0.288, 19.246], [5.348, 4.304, 19.188]]}, "structure_relaxed_in_r2scan": {"lattice_angstrom": [[9.227, 0.0, 0.0], [4.614, 7.991, 0.0], [4.608, 2.64, 35.511]], "species": ["Mo", "Mo", "Mo", "Mo", "B", "B", "B", "B", "B", "B", "B", "B", "Mo", "Mo", "Mo", "Mo", "Mo", "Mo", "Mo", "Mo", "Mo", "Mo", "Mo", "Si", "Si", "Si", "Si", "Si", "Si", "Si", "Si", "Si", "C", "C", "C", "C", "C", "C", "C", "C", "C", "Si", "Si", "Si", "Si", "Si", "Si", "Si", "Si", "Si", "C", "C", "C", "C", "C", "C", "C", "C", "C", "Si", "Si", "Si", "Si", "Si", "Si", "Si", "Si", "Si", "C", "C", "C", "C", "C", "C", "C", "C", "C", "Si", "Si", "Si", "Si", "Si", "Si", "Si", "Si", "Si", "C", "C", "C", "C", "C", "C", "C", "C", "C", "Si", "Si", "Si", "Si", "Si", "Si", "Si", "Si", "Si", "C", "C", "C", "C", "C", "C", "C", "C", "C", "Si", "Si", "Si", "Si", "Si", "Si", "Si", "Si", "Si", "C", "C", "C", "C", "C", "C", "C", "C", "C", "Si", "Si", "Si", "Si", "Si", "Si", "Si", "Si", "Si", "C", "C", "C", "C", "C", "C", "C", "C", "C", "Si", "Si", "Si", "Si", "Si", "Si", "Si", "Si", "Si", "C", "C", "C", "C", "C", "C", "C", "C", "C", "Si", "Si", "Si", "Si", "Si", "Si", "Si", "Si", "Mo", "Mo", "Mo", "Mo", "Mo", "Mo", "Mo", "Mo", "Mo", "Mo", "Mo", "Mo", "B", "B", "B", "B", "B", "B", "B", "B", "Mo", "Mo", "Mo", "Mo", "Mo", "Mo", "Mo", "Mo", "Mo", "Mo", "Mo", "Mo", "Mo", "Mo", "Mo", "Mo", "B", "B", "B", "B", "B", "B", "B", "B", "Mo", "Mo", "Mo", "Mo", "Mo", "Mo", "Mo", "Mo", "Mo", "Mo", "Mo", "Mo"], "cartesian_positions_angstrom": [[3.087, 2.937, -14.964], [7.684, 2.886, -14.864], [5.364, 6.95, -14.896], [10.023, 6.941, -14.91], [1.734, 1.024, -14.423], [4.426, 1.01, -14.43], [8.65, 5.05, -14.342], [6.722, 5.052, -14.336], [4.019, 4.958, -14.243], [11.37, 4.952, -14.248], [6.28, 0.982, -14.192], [9.1, 0.994, -14.195], [7.698, 7.153, -13.61], [5.39, 3.096, -13.567], [9.98, 3.099, -13.568], [12.302, 6.967, -13.484], [5.338, 5.707, -12.548], [10.044, 5.696, -12.555], [7.692, 4.39, -12.458], [7.683, 1.378, -12.464], [3.074, 3.813, -12.323], [4.715, 0.795, -12.269], [1.435, 0.769, -12.278], [10.71, 2.705, -10.454], [4.667, 2.71, -10.45], [7.692, 7.907, -10.418], [10.788, 7.971, -10.458], [13.815, 7.969, -10.463], [12.302, 5.365, -10.444], [7.689, 2.771, -10.333], [6.24, 5.275, -10.294], [9.144, 5.274, -10.297], [3.073, 3.557, -9.836], [4.614, 0.89, -9.832], [1.536, 0.887, -9.836], [10.764, 6.215, -9.797], [4.616, 6.213, -9.801], [7.69, 0.901, -9.828], [6.134, 3.535, -9.633], [9.247, 3.533, -9.634], [7.692, 6.223, -9.623], [4.617, 0.89, -7.918], [1.534, 0.886, -7.92], [3.076, 3.561, -7.918], [7.691, 0.898, -7.903], [4.617, 6.216, -7.887], [10.762, 6.214, -7.885], [6.144, 3.543, -7.801], [9.235, 3.543, -7.802], [7.692, 6.22, -7.793], [12.303, 7.11, -7.284], [3.074, 1.78, -7.3], [4.598, 4.447, -7.246], [10.781, 4.445, -7.245], [9.231, 1.757, -7.247], [6.15, 1.756, -7.247], [6.14, 7.115, -7.246], [9.241, 7.118, -7.245], [7.689, 4.436, -7.199], [6.151, 1.764, -5.352], [7.689, 4.439, -5.327], [9.237, 7.111, -5.351], [9.23, 1.765, -5.352], [10.774, 4.442, -5.35], [12.303, 7.107, -5.365], [3.076, 1.777, -5.374], [4.606, 4.444, -5.351], [6.145, 7.109, -5.351], [7.691, 0.886, -4.722], [9.233, 3.548, -4.722], [10.77, 6.217, -4.725], [1.543, 0.889, -4.726], [3.077, 3.548, -4.726], [4.609, 6.219, -4.725], [4.609, 0.891, -4.726], [6.146, 3.546, -4.722], [7.691, 6.223, -4.722], [7.69, 0.888, -2.832], [9.227, 3.552, -2.832], [10.765, 6.215, -2.832], [1.538, 0.888, -2.832], [3.076, 3.552, -2.832], [4.614, 6.215, -2.832], [4.614, 0.888, -2.832], [6.152, 3.552, -2.832], [7.69, 6.215, -2.832], [0.0, 0.0, -2.209], [1.538, 2.664, -2.209], [3.076, 5.327, -2.209], [3.076, 0.0, -2.209], [4.614, 2.664, -2.209], [6.152, 5.327, -2.209], [6.152, 0.0, -2.209], [7.69, 2.664, -2.209], [9.227, 5.327, -2.209], [0.0, 0.0, -0.315], [1.538, 2.664, -0.315], [3.076, 5.327, -0.315], [3.076, 0.0, -0.315], [4.614, 2.664, -0.315], [6.152, 5.327, -0.315], [6.152, 0.0, -0.315], [7.69, 2.664, -0.315], [9.227, 5.327, -0.315], [7.69, 0.888, 0.315], [9.227, 3.552, 0.315], [10.765, 6.215, 0.315], [1.538, 0.888, 0.315], [3.076, 3.552, 0.315], [4.614, 6.215, 0.315], [4.614, 0.888, 0.315], [6.152, 3.552, 0.315], [7.69, 6.215, 0.315], [7.69, 0.888, 2.203], [9.227, 3.552, 2.203], [10.765, 6.215, 2.203], [1.538, 0.888, 2.203], [3.076, 3.552, 2.203], [4.614, 6.215, 2.203], [4.614, 0.888, 2.203], [6.152, 3.552, 2.203], [7.69, 6.215, 2.203], [6.152, 1.776, 2.826], [7.69, 4.44, 2.826], [9.227, 7.103, 2.826], [9.227, 1.776, 2.826], [10.765, 4.44, 2.826], [12.303, 7.103, 2.826], [3.076, 1.776, 2.826], [4.614, 4.44, 2.826], [6.152, 7.103, 2.826], [6.146, 1.773, 4.712], [7.689, 4.418, 4.704], [9.238, 7.1, 4.72], [9.232, 1.773, 4.712], [10.771, 4.447, 4.742], [12.302, 7.105, 4.73], [3.076, 1.79, 4.737], [4.606, 4.446, 4.742], [6.141, 7.101, 4.72], [7.689, 0.899, 5.324], [9.23, 3.538, 5.333], [10.779, 6.222, 5.392], [1.546, 0.886, 5.35], [3.074, 3.571, 5.411], [4.599, 6.222, 5.389], [4.604, 0.885, 5.35], [6.147, 3.539, 5.332], [7.689, 6.201, 5.282], [7.689, 6.166, 7.123], [7.688, 0.941, 7.204], [9.217, 3.52, 7.222], [6.159, 3.519, 7.221], [4.599, 0.879, 7.24], [1.551, 0.879, 7.24], [4.594, 6.236, 7.313], [10.786, 6.234, 7.318], [3.075, 3.578, 7.356], [6.142, 5.301, 7.764], [9.236, 5.302, 7.766], [6.166, 0.05, 7.83], [9.21, 0.052, 7.83], [4.612, 2.656, 7.879], [1.536, 2.655, 7.88], [7.689, 7.906, 7.842], [7.688, 2.682, 7.905], [12.306, 5.364, 8.077], [6.49, 5.188, 9.586], [8.889, 5.188, 9.589], [6.192, 0.525, 9.646], [7.684, 7.283, 9.636], [9.189, 0.518, 9.649], [10.441, 2.524, 9.752], [4.933, 2.511, 9.751], [3.103, 5.41, 10.095], [7.681, 2.776, 10.229], [5.545, 6.938, 11.306], [9.821, 6.944, 11.308], [3.079, 3.125, 11.448], [7.682, 0.201, 11.588], [5.421, 4.261, 11.589], [9.96, 4.268, 11.6], [3.076, 0.584, 11.616], [9.924, 1.728, 12.635], [5.455, 1.729, 12.648], [7.678, 5.596, 12.724], [12.301, 5.764, 12.741], [6.735, 3.592, 13.329], [8.643, 3.599, 13.326], [8.991, 7.637, 13.326], [4.471, 7.636, 13.327], [6.379, 7.637, 13.324], [10.91, 7.636, 13.325], [4.073, 3.679, 13.42], [11.316, 3.679, 13.417], [7.689, 1.574, 13.982], [5.383, 5.605, 14.025], [10.005, 5.613, 14.023], [3.066, 1.611, 14.016], [12.301, 7.025, 15.332], [9.988, 3.02, 15.312], [7.686, 7.002, 15.304], [5.382, 3.007, 15.31], [5.365, 0.308, 15.311], [7.694, 4.295, 15.314], [0.79, 0.317, 15.314], [3.083, 4.322, 15.355], [9.996, 5.599, 16.693], [7.689, 1.598, 16.66], [5.379, 5.6, 16.684], [3.074, 1.598, 16.664], [6.382, 7.64, 17.314], [4.051, 3.628, 17.324], [10.975, 7.638, 17.304], [8.696, 3.636, 17.289], [13.624, 7.636, 17.304], [11.326, 3.628, 17.322], [8.996, 7.637, 17.306], [6.673, 3.638, 17.288], [9.996, 1.708, 17.929], [12.301, 5.701, 17.938], [5.381, 1.709, 17.926], [7.688, 5.698, 17.918], [5.378, 6.993, 19.347], [3.075, 3.003, 19.382], [9.987, 6.994, 19.347], [7.687, 3.0, 19.312], [7.68, 0.324, 19.203], [10.009, 4.288, 19.191], [3.081, 0.303, 19.212], [5.369, 4.295, 19.192]]}}], "notes_on_the_results": {"notes": ["the search could add or remove atoms at the chemical potentials given, as if from a reservoir, and the interface energy includes what that gained; had the two crystals been their only source, with pure elements left over, the same cells would give 2.90 J/m², or less if those elements reacted in turn"]}, "run_times": ["structure search with the learned potential PET-MAD, 6 runs (130 to 231 atoms): 531 to 1,339 s each on 16 vCPUs (AMD EPYC, Intel Xeon).", "r²SCAN relaxation in our DFT code, 4 runs (179 to 231 atoms): 271 to 367 s each on 16 vCPUs (AMD EPYC).", "r²SCAN single point in our DFT code (225 atoms): 805 s on 16 vCPUs (AMD EPYC).", "r²SCAN single point in our DFT code, 3 runs (179 to 231 atoms): 141 to 215 s each on 16 vCPUs (AMD EPYC)."]}